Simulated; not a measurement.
{"formula": "YAu2Ga", "space_group": "P6_3/mmc", "property": "surface energy and work function", "of": {"face": "(0 0 0 1)", "terminations": ["Ga, with Au at 0.79 Å beneath it as cut", "Au, with Y at 1.47 Å beneath it as cut"]}, "method": {"name": "r²SCAN on a slab", "program": "dft", "known_error": "In our r²SCAN tests, work functions were 0.2 eV too low on average and up to 0.7 (37 faces of 16 crystals), and five elements' mean surface energies within 21% of measurement; compounds' are untested."}, "notes": ["The surface stress is rough: in our test on one face of a metal, it went from 0.8 to 1.9 N/m with the mesh and the thickness.", "The cut breaks 16.9 Au–Au (3.06 Å), 16.9 Au–Ga (2.73 Å), 16.9 Y–Ga (3.46 Å) and 11.2 Y–Au (3.06 Å) bonds per nm², for the two new faces together.", "The slab's two sides differ, so its energy and stress are their means, and any pair of numbers is in the order of the terminations.", "The slab is bare and stoichiometric. A learned potential (PET-OMat) chose its cut and starting positions, from which r²SCAN relaxed it, with its middle held. A reconstruction may have been missed, and no other thickness was tried.", "The values leave out spin–orbit coupling."], "values": {"mean_surface_energy_J_per_m2": 1.19, "work_function_eV": [4.6, 4.5], "mean_tensile_surface_stress_averaged_over_directions_N_per_m": 1.8, "outer_atoms_move_out_from_slab_middle_A": [{"Ga": -0.5}, {"Au": 0.07}]}, "structure": {"cell": {"a": 4.533, "c": 9.064}, "sites": [["Y", "2c", "1/3", "2/3", 0.25], ["Au", "4f", "1/3", "2/3", 0.5875], ["Ga", "2a", 0, 0, 0]], "relaxed_in": "r²SCAN", "starting_structure": "a calculated one from the Alexandria database", "slab": {"atoms": 16, "thickness_A": 18.1, "surface_cell": {"a": 4.53, "b": 4.53, "gamma": 120.0}}}, "ground_state": {"method": "r²SCAN", "program": "dft", "energy_above_hull_meV_per_atom": 17, "magnetic_order": "none"}, "notes_on_the_results": {"notes": ["Another cut of this face gives 1.17 J/m², as the mean of its two sides."]}, "run_times": {"this_property": ["The learned potential PET-OMat, first guess at the structure, which DFT may not use (8 atoms): 7 s on 4 vCPUs (AMD EPYC).", "The learned potential PET-OMat, screening and relaxations of candidate slabs, 4 runs (at most 112 atoms): from 41 s (1 face) to 6.5 min (13 faces) on 16 vCPUs (AMD EPYC), summing to 10 min.", "r²SCAN relaxation in a fixed cell, 7 runs (cell with vacuum): from 16 s (16 atoms, 64 k-points, 4 steps) to 1.9 min (64 atoms, 16 k-points, 7 steps) on 16 vCPUs, summing to 6.5 min.", "r²SCAN single point, 10 runs: from 10 s (16 atoms, 144 k-points, cell with vacuum) to 2.4 min (48 atoms, 36 k-points, cell with vacuum) on 16 vCPUs, summing to 9.9 min.", "r²SCAN single point, 3 runs (8 atoms): from 28 s (1,152 k-points) to 2.2 min (1,320 k-points) on 4 vCPUs (Intel Xeon), summing to 4.0 min.", "Together these used 7.3 vCPU-hours.", "These runs were for 7 cuts of its faces together."]}}